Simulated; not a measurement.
{"formula": "Sc2BiAs", "space_group": "P6_3/mmc", "property": "electric field gradients and quadrupole couplings", "method": {"name": "r²SCAN", "program": "dft", "known_error": "In our tests on 74 crystals, 83 quadrupole couplings of various elements lay typically 10% from the measured ones, and within 25% four times in five, though small ones can be far off."}, "notes": ["The gradients are for atoms at rest. Vzz is the tensor's principal value of largest size. A coupling is the size of eQVzz/h, for the isotope's tabulated quadrupole moment Q (Stone, IAEA, INDC(NDS)-0833, 2021, and for Bi arXiv:2503.19488). The gradients are calculated with harder PAW data than usual, which can change the gradients at elements other than Bi by about a tenth.", "Spin–orbit coupling is left out, which can move the gradients at and beside Bi. In our tests it moved some heavy elements' by next to nothing, and Bi's in Bi₂Se₃ by over half."], "caution": "Some of these results are doubtful; see the notes after them.", "structure": {"cell": {"a": 4.032, "c": 13.493}, "sites": [["Sc", "4f", "1/3", "2/3", 0.6104], ["Bi", "2c", "1/3", "2/3", 0.25], ["As", "2a", 0, 0, 0]], "relaxed_in": "r²SCAN", "starting_structure": "a calculated one, made by putting other elements into a structure from the Materials Project or the Crystallography Open Database and relaxing it with the learned potential PET-OMat"}, "values": {"sites": {"Sc": {"Vzz_1e21_V_per_m2": -0.85, "asymmetry": 0.0, "isotope": "45Sc", "quadrupole_coupling_size_MHz": 4.54, "highest_NQR_line_MHz": 0.972}, "Bi": {"Vzz_1e21_V_per_m2": -11.2, "asymmetry": 0.0, "Vzz_axis": "along c", "isotope": "209Bi", "quadrupole_coupling_size_MHz": 114, "highest_NQR_line_MHz": 19.0}, "As": {"Vzz_1e21_V_per_m2": 0.34, "asymmetry": 0.0, "isotope": "75As", "quadrupole_coupling_size_MHz": 2.53, "highest_NQR_line_MHz": 1.26}}}, "ground_state": {"method": "r²SCAN", "program": "dft", "energy_above_hull_meV_per_atom": 17, "magnetic_order": "none"}, "notes_on_the_results": {"notes": ["By Löwdin's projections, Bi's p orbital along the axis of Vzz holds 1.37 electrons, and the two across it 1.29 each on average. These counts move charge from anions to cations, so they compare only between sites with like neighbours, and to about 0.03 electron. In our tests an imbalance of under 0.2 electron followed the gradient poorly.", "At Sc and As, a coarser mesh of k-points may change the gradient by up to a quarter, or by 0.04 × 10²¹ V/m² where it is small."]}, "run_times": {"this_property": ["r²SCAN single point with electric field gradients (8 atoms, 2,400 k-points, 800 eV cutoff): 27 s on 16 vCPUs (AMD EPYC).", "r²SCAN single point with electric field gradients (8 atoms, 1,280 k-points, 800 eV cutoff): 34 s on 4 vCPUs (AMD EPYC).", "r²SCAN single point (8 atoms, 576 k-points): 20 s on 4 vCPUs (AMD EPYC).", "Together these used 11 vCPU-minutes."]}}